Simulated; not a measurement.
{"formula": "HfTiGa2", "space_group": "P4/mmm", "property": "plasma frequency and Fermi velocity", "method": {"name": "r²SCAN", "program": "The DFT code and BoltzTraP2 26.3.1", "known_error": "In our tests on 28 metals, its plasma frequencies missed the measured ones by 13% in the median and were mostly too high, most of all in the magnets Fe and FeSn, at 1.7 and 2.6 times the measured."}, "notes": ["BoltzTraP2 interpolated the bands from 1668 irreducible k-points. The sums over the Fermi surface are at 300 K, without spin–orbit coupling, averaged over magnetic domains. The plasma frequency is Drude's, unscreened. All electrons are taken to have one mean free path λ, which isn't calculated. Correlations that make electrons heavier are left out.", "These are the figures of the magnetic order that is given, and can change much with that order."], "caution": "The crystal's structure or ground state is in some doubt; see the notes after the results.", "values": {"plasma_frequency_eV": 4.68, "rms_fermi_velocity_1e5_m_per_s": 5.18, "resistivity_times_mean_free_path_1e-16_ohm_m2": 12.5, "lowest_plasma_frequency_eV": 4.3, "highest_plasma_frequency_eV": 4.86, "resistivity_times_mean_free_path_along_best_axis_1e-16_ohm_m2": 12.0, "resistivity_times_mean_free_path_along_worst_axis_1e-16_ohm_m2": 13.6}, "structure": {"cell": {"a": 4.089, "c": 4.026}, "sites": [["Hf", "1a", 0, 0, 0], ["Ti", "1c", 0.5, 0.5, 0], ["Ga", "2e", 0, 0.5, 0.5]], "relaxed_in": "r²SCAN", "starting_structure": "a calculated one from the Alexandria database"}, "ground_state": {"method": "r²SCAN", "program": "dft", "energy_above_hull_meV_per_atom": 89, "magnetic_order": "antiferromagnetic"}, "notes_on_the_results": {"notes": ["The plasma frequency is 4.86 eV in the ab plane and 4.30 along c, with a root mean square of 4.68. On their own k-mesh, these sums have 0.53 states per eV and atom at the Fermi level.", "The resistivity times λ is 12.0 × 10⁻¹⁶ Ω m² in the ab plane and 13.6 along c, with a harmonic mean of 12.5.", "The remaining notes are on the crystal's structure and ground state.", "Only some starts reach its moments, and DFT often gives such a metal moments that the real one lacks, so this one's may not be real."]}, "run_times": {"this_property": ["r²SCAN single point with band energies, 8 runs (8 atoms, 1,536 k-points, spin-polarised): from 22 s (bands at 97 k-points) to 97 s (bands at 834 k-points) on 16 vCPUs, summing to 7.8 min.", "BoltzTraP2, band interpolation and Boltzmann transport, 4 runs (8 atoms, 12 bands): from 7 s (97 irreducible k-points) to 23 s (1,668 irreducible k-points) on 4 vCPUs (Intel Xeon), summing to 50 s.", "Together these used 2.1 vCPU-hours."]}}